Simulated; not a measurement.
{"formula": "C4H6O3", "space_group": "P2_1/c", "property": "effective masses", "method": {"name": "r²SCAN+rVV10 without spin–orbit coupling or phonons, as the bare bands' conductivity masses, averaged over each edge's carriers at 300 K", "program": "The DFT code and BoltzTraP2 26.3.1"}, "notes": ["A carrier's mass is the harmonic mean over directions.", "The distance to the next band is the least at one k-point, among the states within 0.1 eV of the edge.", "Values are capped at 50 mₑ. A heavier mass is only rough, and the interpolation's noise can make it far too light.", "Coordinates of k are in the reciprocal axes of the conventional cell.", "The remaining notes are on the crystal's structure and ground state.", "In a crystal of molecules, the gap in r²SCAN+rVV10 was typically 35 to 45% narrower than by G₀W₀ in our tests."], "caution": "Some of these results are doubtful; see the notes after them.", "values": {"electron_mass_mₑ": 2.7, "electron_masses_by_direction_mₑ": {"at 2° from c": 1.9, "along b": 2.5, "at 2° from the normal to the bc plane": 5.1}, "electron_density_of_states_mass_mₑ": 2.8, "effective_density_of_conduction_states_at_300_K_per_cm3": 1.2e+20, "conduction_bottom_at": "Γ", "distance_to_the_next_conduction_band_eV": 0.07, "hole_mass_mₑ": 5.3, "hole_masses_by_direction_mₑ": {"along a": 2.0, "along b": 16, "normal to the ab plane": "over 50"}, "hole_density_of_states_mass_mₑ": 11, "effective_density_of_valence_states_at_300_K_per_cm3": 8.8e+20, "valence_top_at": "near k = (0.51, 0, −0.25)", "distance_to_the_next_valence_band_eV": 0.0}, "structure": {"cell": {"a": 5.952, "b": 11.22, "c": 7.704, "beta": 126.14}, "sites": [["C", "4e", 0.0758, 0.2123, 0.3257], ["C", "4e", 0.1178, 0.0938, 0.2585], ["C", "4e", 0.2312, 0.7367, 0.3094], ["C", "4e", 0.291, 0.5274, 0.2664], ["H", "4e", 0.0574, 0.0952, 0.0942], ["H", "4e", 0.1625, 0.2101, 0.4962], ["H", "4e", 0.1819, 0.2176, 0.8015], ["H", "4e", 0.2873, 0.6838, 0.7621], ["H", "4e", 0.3297, 0.0608, 0.3643], ["H", "4e", 0.3203, 0.7424, 0.4801], ["O", "4e", 0.0511, 0.5022, 0.2349], ["O", "4e", 0.3741, 0.6397, 0.2852], ["O", "4e", 0.432, 0.0532, 0.7724]], "relaxed_in": "r²SCAN+rVV10", "starting_structure": "a measured one from the Crystallography Open Database"}, "ground_state": {"method": "r²SCAN+rVV10", "program": "dft", "energy_above_hull_meV_per_atom": 209, "magnetic_order": "none"}, "notes_on_the_results": {"notes": ["Holes, whose edge lies at a point near k = (0.51, 0, −0.25): 2.03 mₑ along a, 16.4 along b and 88 normal to the ab plane, with a harmonic mean of 5.32. Their density-of-states mass, with all bands and valleys, is 10.7 mₑ. At the edge's own wavevector, the next band lies 0.03 eV lower. Among the states within 0.1 eV of the edge, that vertical distance falls to zero.", "HSE06 puts the valence top at zone-boundary point k = (0.5, 0.5, 0), so the holes' masses may differ from these.", "The remaining notes are on the crystal's structure and ground state.", "Its volume ends 8% smaller than in the measured structure from which it began. The calculation leaves out thermal and zero-point expansion.", "Learned potentials relaxed some other structures of this formula and put them higher, and DFT didn't calculate them, so one may still be lower."], "on_the_method": {"known_error": "We have no test on crystals of molecules or on bands as narrow as its holes', whose masses depend strongly on the functional, and whose real carriers often hop as small polarons."}}, "run_times": {"this_property": ["r²SCAN+rVV10 single point with band energies, 7 runs (52 atoms, 20 k-points): from 7 s (bands at 1 k-point) to 55 s (bands at 283 k-points) on 16 vCPUs (Intel Xeon), summing to 3.8 min.", "BoltzTraP2, band interpolation and Boltzmann transport (52 atoms, 12 bands, 669 irreducible k-points): 16 s on 4 vCPUs (AMD EPYC).", "Together these used 61 vCPU-minutes."]}}